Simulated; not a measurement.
{"formula": "Hf3TiAl8", "space_group": "R3m", "property": "electric field gradients and quadrupole couplings", "method": {"name": "r²SCAN", "program": "dft", "known_error": "In our tests on 74 crystals, 83 quadrupole couplings of various elements lay typically 10% from the measured ones, and within 25% four times in five, though small ones can be far off."}, "notes": ["The gradients are for atoms at rest. Vzz is the tensor's principal value of largest size. A coupling is the size of eQVzz/h, for the isotope's tabulated quadrupole moment Q (Stone, IAEA, INDC(NDS)-0833, 2021). A site's number counts its element's sites in the structure's order.", "Spin–orbit coupling is left out, which can move the gradients at and beside Hf. In our tests it moved some heavy elements' by next to nothing, and Bi's in Bi₂Se₃ by over half."], "caution": "Some of these results are doubtful; see the notes after them.", "values": {"sites": {"Hf1": {"Vzz_1e21_V_per_m2": -1.83, "asymmetry": 0.0, "isotope": "177Hf", "quadrupole_coupling_size_MHz": 149, "highest_NQR_line_MHz": 32.0}, "Hf2": {"Vzz_1e21_V_per_m2": 0.07, "asymmetry": 0.0, "isotope": "177Hf", "quadrupole_coupling_size_MHz": 5.99, "highest_NQR_line_MHz": 1.28}, "Hf3": {"Vzz_1e21_V_per_m2": 1.99, "asymmetry": 0.0, "isotope": "177Hf", "quadrupole_coupling_size_MHz": 162, "highest_NQR_line_MHz": 34.8}, "Ti": {"Vzz_1e21_V_per_m2": -0.05, "asymmetry": 0.0, "isotope": "49Ti", "quadrupole_coupling_size_MHz": 0.3, "highest_NQR_line_MHz": 0.064}, "Al1": {"Vzz_1e21_V_per_m2": 0.21, "asymmetry": 0.0, "Vzz_axis": "along c", "isotope": "27Al", "quadrupole_coupling_size_MHz": 0.745, "highest_NQR_line_MHz": 0.224}, "Al2": {"Vzz_1e21_V_per_m2": 0.64, "asymmetry": 0.0, "Vzz_axis": "along c", "isotope": "27Al", "quadrupole_coupling_size_MHz": 2.26, "highest_NQR_line_MHz": 0.678}, "Al3": {"Vzz_1e21_V_per_m2": 0.45, "asymmetry": 0.61, "Vzz_axis": "at 33° to its shortest bond (to Al)", "isotope": "27Al", "quadrupole_coupling_size_MHz": 1.6, "highest_NQR_line_MHz": 0.453}, "Al4": {"Vzz_1e21_V_per_m2": 0.43, "asymmetry": 0.85, "Vzz_axis": "at 32° to its shortest bond (to Al)", "isotope": "27Al", "quadrupole_coupling_size_MHz": 1.51, "highest_NQR_line_MHz": 0.411}}}, "structure": {"cell": {"a": 5.226, "c": 25.577}, "sites": [["Hf", "3a", 0, 0, 0], ["Hf", "3a", 0, 0, 0.126], ["Hf", "3a", 0, 0, 0.5015], ["Ti", "3a", 0, 0, 0.6258], ["Al", "3a", 0, 0, 0.3132], ["Al", "3a", 0, 0, 0.8134], ["Al", "9b", 0.1669, 0.8331, 0.3961], ["Al", "9b", 0.1666, 0.8334, 0.8971]], "relaxed_in": "r²SCAN", "starting_structure": "a calculated one from the Alexandria database"}, "ground_state": {"method": "r²SCAN", "program": "dft", "energy_above_hull_meV_per_atom": 26, "magnetic_order": "none"}, "notes_on_the_results": {"notes": ["By Löwdin's projections, Al2's p orbital along the axis of Vzz holds 0.68 electrons, and the two across it 0.83 each on average; Al3's p orbital along the axis of Vzz holds 0.69 electrons, and the two across it 0.84 each on average; Al4's p orbital along the axis of Vzz holds 0.69 electrons, and the two across it 0.84 each on average. These counts move charge from anions to cations, so they compare only between sites with like neighbours, and to about 0.03 electron. In our tests an imbalance of under 0.2 electron followed the gradient poorly.", "At Hf1, Hf2, Hf3 and Ti, a coarser mesh of k-points may change the gradient by up to a quarter, or by 0.04 × 10²¹ V/m² where it is small.", "Where the asymmetry is near 1, Vzz's sign and axis say little."]}, "run_times": {"this_property": ["r²SCAN single point with electric field gradients (12 atoms, 864 k-points): 13 s on 16 vCPUs (AMD EPYC).", "r²SCAN single point with electric field gradients (12 atoms, 500 k-points): 47 s on 4 vCPUs (Intel Xeon).", "r²SCAN single point (12 atoms, 500 k-points): 52 s on 4 vCPUs (Intel Xeon).", "Together these used 10 vCPU-minutes."]}}